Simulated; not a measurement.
{"formula": "Y2Ir4Ga3Sn", "space_group": "P-4m2", "property": "Mössbauer parameters", "of": {"nucleus": "193Ir"}, "method": {"name": "r²SCAN", "program": "dft", "known_error": "These runs use's own PAW data, which differ from the ground state's."}, "notes": ["Spin–orbit coupling is left out, which can move the gradients at and beside Ir and Sn. In our tests it moved some heavy elements' by next to nothing, and Bi's in Bi₂Se₃ by over half."], "values": {"sites": {"Ir1": {"isomer_shift_mm_per_s": -0.08, "quadrupole_splitting_mm_per_s": 4.15, "Vzz_1e21_V_per_m2": 26.9, "asymmetry": 0, "Vzz_axis": "along c"}, "Ir2": {"isomer_shift_mm_per_s": -0.08, "quadrupole_splitting_mm_per_s": 4.2, "Vzz_1e21_V_per_m2": 27.2, "asymmetry": 0, "Vzz_axis": "along c"}, "Ir3": {"isomer_shift_mm_per_s": 0.84, "quadrupole_splitting_mm_per_s": -1.81, "Vzz_1e21_V_per_m2": -11.1, "asymmetry": 0.59, "Vzz_axis": "along c (towards a neighbouring Ga)"}}, "mean_isomer_shift_mm_per_s": 0.38}, "structure": {"cell": {"a": 4.248, "c": 10.373}, "sites": [["Y", "2g", 0, 0.5, 0.2246], ["Ir", "1a", 0, 0, 0], ["Ir", "1b", 0.5, 0.5, 0], ["Ir", "2g", 0, 0.5, 0.6423], ["Ga", "1c", 0.5, 0.5, 0.5], ["Ga", "2g", 0, 0.5, 0.8765], ["Sn", "1d", 0, 0, 0.5]], "relaxed_in": "r²SCAN", "starting_structure": "a calculated one from the Alexandria database"}, "ground_state": {"method": "r²SCAN", "program": "dft", "energy_above_hull_meV_per_atom": 36, "magnetic_order": "none"}, "notes_on_the_results": {"notes": ["The parameters are for atoms at rest. Velocities are for the γ ray of 73 keV. The splitting has the sign of eQVzz, for the ground level's tabulated quadrupole moment Q of +751 mb (Stone, IAEA, INDC(NDS)-0833, 2021). A site's number counts its element's sites in the structure's order.", "By Löwdin's projections in the DFT code, Ir1's d orbitals hold 8.12 electrons, and dxy + dx²−y² − (dxz + dyz)/2 − dz² is −0.16, with z along the axis of Vzz; Ir2's d orbitals hold 8.12 electrons, and dxy + dx²−y² − (dxz + dyz)/2 − dz² is −0.16, with z along the axis of Vzz; Ir3's d orbitals hold 8.26 electrons, and dxy + dx²−y² − (dxz + dyz)/2 − dz² is +0.06, with z along the axis of Vzz. These counts move charge from anions to cations, so they compare only between sites with like neighbours, and to about 0.03 electron. A positive imbalance makes Vzz more positive, but uneven p orbitals, which aren't counted, often outweigh it.", "The isomer shift is against Ir metal, from the density at the nucleus by a straight line that is fitted to the measured shifts of 7 sites. So few sites make the known error itself unsure, and five of them are complex ions, which we calculated in salts of our own choice."]}, "run_times": {"this_property": ["r²SCAN single point with electric field gradients (10 atoms, 2,250 k-points): 2.2 min on 4 vCPUs (Intel Xeon).", "r²SCAN single point with electric field gradients on a coarser k-mesh as a check (10 atoms, 968 k-points): 53 s on 4 vCPUs (Intel Xeon).", "r²SCAN single point (10 atoms, 486 k-points): 55 s on 4 vCPUs (AMD EPYC).", "Together these used 16 vCPU-minutes."]}}